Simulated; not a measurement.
{"formula": "Sr2GaAlSe5", "space_group": "Cmc2_1", "property": "point defect", "of": {"defect": "N on Se's site", "site": ["Se", "4a", 0, 0.3114, 0.2926]}, "method": {"name": "HSE06 supercell at one k-point, with the atoms held where r²SCAN+rVV10 left them after a search in PBEsol, and corrected for its size", "program": "VASP 6.6.1, with our DFT code for the band gap and the permittivities, and pydefect 0.10.1 for the correction"}, "notes": ["Only the nearest neighbours are listed, so longer bonds may be left out.", "The remaining notes are on the crystal's structure and ground state.", "The gap in r²SCAN+rVV10 is typically 20 to 30% too narrow, by our tests."], "caution": "Some of these results are doubtful; see the notes after them.", "values": {"host_band_gap_eV": 2.27, "stable_charges": [2, 1, 0, -1], "transition_levels": [{"charges": "+2/+1", "above_valence_band_eV": 0.02, "below_conduction_band_eV": 2.25}, {"charges": "+1/0", "above_valence_band_eV": 0.88, "below_conduction_band_eV": 1.38}, {"charges": "0/-1", "above_valence_band_eV": 0.93, "below_conduction_band_eV": 1.33}]}, "structure": {"cell": {"a": 3.889, "b": 18.713, "c": 12.404}, "sites": [["Sr", "4a", 0, 0.1156, 0], ["Sr", "4a", 0, 0.1231, 0.3794], ["Ga", "4a", 0, 0.4371, 0.2329], ["Al", "4a", 0, 0.2265, 0.6575], ["Se", "4a", 0, 0.0429, 0.6222], ["Se", "4a", 0, 0.2835, 0.0216], ["Se", "4a", 0, 0.3114, 0.2926], ["Se", "4a", 0, 0.3525, 0.687], ["Se", "4a", 0, 0.4956, 0.4007]], "relaxed_in": "r²SCAN+rVV10", "starting_structure": "a calculated one from the Alexandria database"}, "ground_state": {"method": "r²SCAN+rVV10", "program": "our DFT code", "energy_above_hull_meV_per_atom": 67, "magnetic_order": "none"}, "notes_on_the_results": {"notes": ["Charges from +3 to −1 were calculated, in a supercell of 54 atoms whose images lie 11.0 Å apart. There, at one mean-value k-point, away from Γ, VASP relaxed 18 defect structures with PBEsol, and then, with r²SCAN+rVV10, the best at each charge that the defect held. A relaxation stops, often at its first step in the second functional, once it is predicted to gain under 4 meV more in the first or 8 meV in the second, and that gain is counted. One that runs out of steps may have up to 50 meV left. The size correction (after Kumagai and Oba) uses a static permittivity of 12.5 to 16.3 by axis. Of three sites it is on the one that is lowest at a charge of −1, by 0.37 and 0.77 eV in PBEsol. Its other charges were started only there, and on another site its levels may differ. Of the five sites that Se has, only three were calculated.", "VASP then ran HSE06 on five of the defect's structures and on the perfect cell, with the atoms held. Those are the states that were stable in r²SCAN or might become so, and the hybrid hasn't tested any other charge. The valence-band top is the perfect cell's highest level, moved by r²SCAN's step from its k-point to the true top, and the gap of 2.3 eV is HSE06's by our DFT code.", "As the Fermi level rises through the gap, the defect's charge goes from +2 to +1, then 0, then −1. (+2/+1) lies 0.02 eV above the valence-band top and 2.25 eV below the conduction-band bottom. (+1/0) lies 0.88 eV above the valence-band top and 1.38 eV below the conduction-band bottom. (0/−1) lies 0.93 eV above the valence-band top and 1.33 eV below the conduction-band bottom.", "Counting from the valence-band top, the study from r²SCAN+rVV10's energies, in the same gap, has (+2/+1) at 0.05 eV; (+1/0) at 0.66 eV; (0/−1) at 0.90 eV.", "At a charge of −1, it has 2 Al at 1.88 to 1.91 Å and 1 Ga at 1.92 Å, where Se had 1 Ga at 2.46 Å, 2 Al at 2.66 Å and 2 Sr at 3.50 Å (of which 2 Sr are now 3.78 to 4.05 Å away), and lies 0.6 Å off the site, and one Al atom has moved 0.7 Å towards the defect's site. At a charge of 0, with one unpaired electron and 88% of the atoms' spin on one N and one Se, it has 2 Al at 1.92 Å and 1 Ga at 1.96 Å, where Se had 1 Ga at 2.46 Å, 2 Al at 2.66 Å and 2 Sr at 3.50 Å (of which 2 Sr are now 4.10 to 4.40 Å away), and lies 0.9 Å off the site, and one Al atom has moved 0.7 Å towards the defect's site. At a charge of +1, it has 1 Al at 1.86 Å, 1 Se at 1.93 Å and 1 Ga at 1.94 Å, where Se had 1 Ga at 2.46 Å, 2 Al at 2.66 Å and 2 Sr at 3.50 Å (of which 2 Sr are now 4.59 to 5.05 Å away and 1 Al is now 3.00 Å away), and lies 1.5 Å off the site. At a charge of +2, with one unpaired electron and 58% of the atoms' spin on one N, it has 1 Se at 1.83 Å, 1 Al at 1.89 Å and 1 Ga at 2.00 Å, where Se had 1 Ga at 2.46 Å, 2 Al at 2.66 Å and 2 Sr at 3.50 Å (of which 2 Sr are now 4.76 to 5.34 Å away and 1 Al is now 3.34 Å away), and lies 1.9 Å off the site.", "That near the valence-band top, and at so high a charge, (+2/+1) may not lie in the gap at all, given the error of the correction for the cell's size.", "The charge 0 is stable by only 0.03 eV, which is within this method's error, so it may not be stable at all."], "on_the_method": {"known_error": "Only two deep acceptors' levels were checked, which were 0.06 and 0.13 eV deeper than measured."}}, "run_times": {"this_property": ["Our DFT code, r²SCAN single point, 2 runs (18 atoms): 13 s (20 k-points) and 39 s (80 k-points) on 4 vCPUs (AMD EPYC).", "Our DFT code, r²SCAN single point with band energies (18 atoms, 20 k-points, bands at 48 k-points): 17 s on 16 vCPUs (AMD EPYC).", "Our DFT code, r²SCAN single point with band energies, 2 runs (18 atoms): 20 s (20 k-points, bands at 8 k-points) and 31 s (81 k-points, bands at 4 k-points) on 4 vCPUs (AMD EPYC).", "Our DFT code, HSE06 single point with band energies (18 atoms, 20 k-points, bands at 1 k-point): 3.3 min on 16 vCPUs (AMD EPYC).", "Our DFT code, r²SCAN DFPT Γ-point phonons, permittivity and Born charges with their ground state (18 atoms, 40 k-points, further k-points of its own for the field's response): 2.8 min on 16 vCPUs (AMD EPYC).", "pydefect, finite-size charge corrections, 23 runs: 2 to 3 s each on 4 vCPUs, summing to 55 s.", "Its runs, timed or not, include those on the perfect crystal, and the semilocal search for the defect's structures."]}}